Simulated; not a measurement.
{"formula": "Mo3Al", "space_group": "Pm-3n", "property": "relaxed structure and ground state", "method": {"name": "BEEF-vdW", "program": "VASP 6.6.1", "in_general": "The crystal is relaxed with density functional theory in VASP, a plane-wave PAW code, using BEEF-vdW, a nonlocal van der Waals functional that was trained on molecules, solids and surfaces, with spin. DFT starts from a learned potential's guess (PET-MAD or PET-OMat) where that lies near the starting structure, and from the starting structure too where the guess goes far. A few collinear magnetic orders are tried wherever a moment survives, and the relaxation keeps the starting symmetry unless such an order lowers it. All this is at 0 K, for perfectly ordered crystals, without zero-point energy, spin–orbit coupling or a Hubbard U. VASP gives the energies, forces and stresses, and our own optimiser moves the atoms and the cell, with the stress corrected for the finite cutoff."}, "structure": {"cell": {"a": 4.974}, "sites": [["Mo", "6c", 0.25, 0, 0.5], ["Al", "2a", 0, 0, 0]], "relaxed_in": "BEEF-vdW", "starting_structure": "a calculated one from the Materials Project", "before_relaxation": {"space_group": "Pm-3n", "cell": {"a": 4.951}, "sites": [["Mo", "6c", 0.25, 0, 0.5], ["Al", "2a", 0, 0, 0]]}}, "values": {"volume_Å3_per_atom": 15.39, "density_g_per_cm3": 8.49, "formation_energy_eV_per_atom": -0.239, "band_gap_eV": 0.0, "magnetic_order": "none"}, "notes_on_the_results": {"notes": ["Relaxed Mo₃Al: space group Pm-3n, 8 atoms in the primitive cell, 15.39 Å³ per atom, 8.49 g/cm³", "Neighbours: Mo has 10 Mo (2 at 2.49 and 8 at 3.05 Å) and 4 Al at 2.78 Å. Al has 12 Mo at 2.78 Å [icosahedron].", "Formation energy: −0.239 eV per atom, from bcc Mo (space group Im-3m) and fcc Al (space group Fm-3m).", "Magnetism: no moments. No lower state came from starting with parallel spins.", "Band gap (BEEF-vdW): none, so it is a metal. The density of states at the Fermi level, averaged over about 0.1 eV, is 0.46 per eV per atom."]}, "run_times": {"this_calculation": ["VASP, BEEF-vdW single point, 4 runs (8 atoms): from 18 s (256 k-points, light settings) to 72 s (256 k-points, spin-polarised, light settings) on 16 vCPUs, summing to 2.6 min.", "The learned potential PET-OMat, finite-difference Hessian to precondition DFT's relaxation (8 atoms): 9 s on 4 vCPUs (Intel Xeon).", "VASP, BEEF-vdW relaxation (8 atoms, 256 k-points, 4 steps): 2.0 min on 16 vCPUs (Intel Xeon).", "VASP, BEEF-vdW single point with band energies (8 atoms, 500 k-points, bands at 44 k-points): 48 s on 16 vCPUs (Intel Xeon).", "Together these used 87 vCPU-minutes."]}}